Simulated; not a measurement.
{"formula": "RhPdGa", "space_group": "I4mm", "property": "plasma frequency and Fermi velocity", "method": {"name": "r²SCAN", "program": "The DFT code and BoltzTraP2 26.3.1", "known_error": "In our tests on 28 metals, its plasma frequencies missed the measured ones by 13% in the median and were mostly too high, most of all in the magnets Fe and FeSn, at 1.7 and 2.6 times the measured."}, "notes": ["BoltzTraP2 interpolated the bands from 525 irreducible k-points. The sums over the Fermi surface are at 300 K, without spin–orbit coupling. The plasma frequency is Drude's, unscreened. All electrons are taken to have one mean free path λ, which isn't calculated. Correlations that make electrons heavier are left out."], "values": {"plasma_frequency_eV": 5.9, "rms_fermi_velocity_1e5_m_per_s": 6.11, "resistivity_times_mean_free_path_1e-16_ohm_m2": 8.88, "lowest_plasma_frequency_eV": 5.55, "highest_plasma_frequency_eV": 6.06, "resistivity_times_mean_free_path_along_best_axis_1e-16_ohm_m2": 8.35, "resistivity_times_mean_free_path_along_worst_axis_1e-16_ohm_m2": 10.2}, "structure": {"cell": {"a": 2.914, "c": 9.978}, "sites": [["Rh", "2a", 0, 0, 0], ["Pd", "2a", 0, 0, 0.305], ["Ga", "2a", 0, 0, 0.6456]], "relaxed_in": "r²SCAN", "starting_structure": "a calculated one from the Alexandria database"}, "ground_state": {"method": "r²SCAN", "program": "dft", "energy_above_hull_meV_per_atom": 83, "magnetic_order": "none"}, "notes_on_the_results": {"notes": ["The plasma frequency is 6.06 eV in the ab plane and 5.55 along c, with a root mean square of 5.90. On their own k-mesh, these sums have 0.50 states per eV and atom at the Fermi level.", "The resistivity times λ is 8.35 × 10⁻¹⁶ Ω m² in the ab plane and 10.2 along c, with a harmonic mean of 8.88."]}, "run_times": {"this_property": ["r²SCAN single point with band energies, 3 runs (3 atoms, 1,125 k-points): from 11 s (bands at 161 k-points) to 17 s (bands at 525 k-points) on 4 vCPUs (AMD EPYC), summing to 42 s.", "BoltzTraP2, band interpolation and Boltzmann transport, 2 runs (3 atoms, 4 bands): 9 s (161 irreducible k-points) and 11 s (525 irreducible k-points) on 4 vCPUs (AMD EPYC).", "Together these used 4.1 vCPU-minutes."]}}